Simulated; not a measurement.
{"formula": "Hf3NbB4", "space_group": "Amm2", "property": "electric field gradients and quadrupole couplings", "method": {"name": "r²SCAN", "program": "dft", "known_error": "In our tests on 74 crystals, 83 quadrupole couplings of various elements lay typically 10% from the measured ones, and within 25% four times in five, though small ones can be far off."}, "notes": ["The gradients are for atoms at rest. Vzz is the tensor's principal value of largest size. A coupling is the size of eQVzz/h, for the isotope's tabulated quadrupole moment Q (Stone, IAEA, INDC(NDS)-0833, 2021). A site's number counts its element's sites in the structure's order.", "Spin–orbit coupling is left out, which can move the gradients at and beside Hf. In our tests it moved some heavy elements' by next to nothing, and Bi's in Bi₂Se₃ by over half."], "caution": "Some of these results are doubtful; see the notes after them.", "structure": {"cell": {"a": 6.392, "b": 3.447, "c": 9.075}, "sites": [["Hf", "2a", 0, 0, 0], ["Hf", "4c", 0.252, 0, 0.2884], ["Nb", "2b", 0.5, 0, 0.0031], ["B", "2a", 0, 0, 0.6981], ["B", "2b", 0.5, 0, 0.6952], ["B", "4c", 0.2529, 0, 0.5853]], "relaxed_in": "r²SCAN", "starting_structure": "a calculated one, made by putting other elements into a structure from the Materials Project or the Crystallography Open Database and relaxing it with the learned potential PET-OMat"}, "values": {"sites": {"Hf1": {"Vzz_1e21_V_per_m2": -8.36, "asymmetry": 0.42, "isotope": "177Hf", "quadrupole_coupling_size_MHz": 681, "highest_NQR_line_MHz": 143}, "Hf2": {"Vzz_1e21_V_per_m2": -9.66, "asymmetry": 0.24, "isotope": "177Hf", "quadrupole_coupling_size_MHz": 787, "highest_NQR_line_MHz": 168}, "Nb": {"Vzz_1e21_V_per_m2": -7.33, "asymmetry": 0.27, "isotope": "93Nb", "quadrupole_coupling_size_MHz": 56.7, "highest_NQR_line_MHz": 9.39}, "B1": {"Vzz_1e21_V_per_m2": -0.48, "asymmetry": 0.63, "Vzz_axis": "along b", "isotope": "11B", "quadrupole_coupling_size_MHz": 0.473, "highest_NQR_line_MHz": 0.252}, "B2": {"Vzz_1e21_V_per_m2": -0.2, "asymmetry": 0.47, "Vzz_axis": "along b", "isotope": "11B", "quadrupole_coupling_size_MHz": 0.201, "highest_NQR_line_MHz": 0.104}, "B3": {"Vzz_1e21_V_per_m2": 0.24, "asymmetry": 0.94, "Vzz_axis": "towards a neighbouring B", "isotope": "11B", "quadrupole_coupling_size_MHz": 0.235, "highest_NQR_line_MHz": 0.134}}}, "ground_state": {"method": "r²SCAN", "program": "dft", "energy_above_hull_meV_per_atom": 23, "magnetic_order": "none"}, "notes_on_the_results": {"notes": ["By Löwdin's projections, B1's p orbital along the axis of Vzz holds 0.96 electrons, and the two across it 0.86 each on average; B2's p orbital along the axis of Vzz holds 0.92 electrons, and the two across it 0.86 each on average; B3's p orbital along the axis of Vzz holds 0.82 electrons, and the two across it 0.92 each on average. These counts move charge from anions to cations, so they compare only between sites with like neighbours, and to about 0.03 electron. In our tests an imbalance of under 0.2 electron followed the gradient poorly.", "At Hf1, Hf2 and Nb, a coarser mesh of k-points may change the gradient by up to a quarter, or by 0.04 × 10²¹ V/m² where it is small.", "Where the asymmetry is near 1, Vzz's sign and axis say little."]}, "run_times": {"this_property": ["r²SCAN single point with electric field gradients, 2 runs (8 atoms): 21 s (1,944 k-points) and 35 s (3,888 k-points) on 16 vCPUs (AMD EPYC).", "r²SCAN single point (8 atoms, 864 k-points): 37 s on 4 vCPUs (AMD EPYC).", "Together these used 17 vCPU-minutes."]}}